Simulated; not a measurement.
{"formula": "Zr2OsSi2", "space_group": "P4/mbm", "property": "relaxed structure and formation energy", "method": {"name": "r²SCAN", "program": "dft", "known_error": "On alloys and other crystals with few anions or none in our tests, it missed measured formation enthalpies by 0.05 eV per atom and volumes by 1.5% on average. Its competing phases and elements may have used any of our builds. Put on one zero, their energies agreed within 0.13 meV per atom in nine of ten, but about one magnetic run in fifty ended in another state."}, "notes": ["A learned potential took the relaxation's first steps, and DFT finished it. No distortion of lower symmetry was looked for, except any that an order of spins or orbitals brings, so the crystal may be unstable against one.", "The values with spin–orbit coupling rest on a further run, with no atom moved. All the others leave it out.", "The hull is built from a list of measured and predicted phases of these elements, in the same method. Most of those were relaxed by a learned potential and then loosely by DFT, which in a few left the potential's cell as it was.", "In our tests the cohesive energies of 22 transition metals missed by 0.4 eV per atom on average, and a compound carries its elements' errors in proportion.", "The states at the Fermi level are averaged over about 0.1 eV.", "The formation energy is relative to ω-Zr (lower in r²SCAN than its usual form), hcp Os and diamond Si.", "Our list of phases has no other structure of this formula, so none was compared."], "values": {"formation_energy_eV_per_atom": -0.927, "energy_above_hull_meV_per_atom": 12, "cohesive_energy_eV_per_atom": 6.69, "band_gap_eV": 0.0, "states_at_fermi_level_per_eV_per_atom": 0.3, "unenhanced_sommerfeld_coefficient_mJ_per_K2_per_mol_of_atoms": 0.71, "density_g_per_cm3": 8.55, "volume_Å3_per_atom": 16.66, "magnetic_order": "none", "formation_energy_with_spin_orbit_eV_per_atom": -0.923, "band_gap_with_spin_orbit_eV": 0.0, "states_at_fermi_level_with_spin_orbit_per_eV_per_atom": 0.32, "dimensions_of_bonding": 3, "is_polar": false, "nearest_neighbours_Å": {"Si–Si": 2.42, "Os–Si": 2.46, "Zr–Si": 2.69}, "neighbours": {"Zr": "6 Si (2 at 2.69 and 4 at 2.87 Å), 5 Zr (1 at 3.11 and 4 at 3.30 Å) and 4 Os at 3.13 Å", "Os": "4 Si at 2.46 Å and 8 Zr at 3.13 Å [cuboctahedron]", "Si": "1 Si at 2.42 Å, 2 Os at 2.46 Å and 6 Zr (2 at 2.69 and 4 at 2.87 Å)"}, "lowest_mixture_of_other_formulas": [{"formula": "ZrOsSi", "space_group": "Ima2", "share_of_atoms": 0.6, "formation_energy_eV_per_atom": -0.911, "structure_is_by_analogy": true}, {"formula": "ZrSi", "space_group": "Cmcm", "share_of_atoms": 0.4, "formation_energy_eV_per_atom": -0.98, "structure_is_from": "the Materials Project"}], "energy_above_that_mixture_meV_per_atom": 12}, "structure": {"cell": {"a": 6.315, "c": 4.176}, "sites": [["Zr", "4g", 0.1741, 0.6741, 0], ["Os", "2b", 0, 0, 0.5], ["Si", "4h", 0.3645, 0.8645, 0.5]], "relaxed_in": "r²SCAN", "before_relaxation": {"source": "a calculated one from the Open Quantum Materials Database", "space_group": "P4/mbm", "cell": {"a": 6.346, "c": 4.179}, "sites": [["Zr", "4g", 0.1739, 0.6739, 0], ["Os", "2b", 0, 0, 0.5], ["Si", "4h", 0.3646, 0.8646, 0.5]]}}, "notes_on_the_results": {"notes": ["The relaxed crystal is itself among the listed phases, one from OQMD.", "No lower state came from starting with parallel spins."]}, "run_times": {"relaxation_and_ground_state": ["The learned potential PET-MAD, first guess at the structure, which DFT may not use (10 atoms): 9 s on 4 vCPUs (AMD EPYC).", "r²SCAN single point, 5 runs (10 atoms): from 9 s (192 k-points, light settings) to 17 s (512 k-points) on 4 vCPUs (Intel Xeon), summing to 69 s.", "r²SCAN relaxation (10 atoms, 216 k-points, 6 steps): 14 s on 4 vCPUs (Intel Xeon).", "r²SCAN single point with band energies, 2 runs (10 atoms, 300 k-points): 11 s (bands at 153 k-points) and 16 s (bands at 419 k-points) on 16 vCPUs (Intel Xeon).", "r²SCAN single point with band energies (10 atoms, 300 k-points, bands at 27 k-points): 17 s on 4 vCPUs (Intel Xeon).", "r²SCAN single point with density of states (10 atoms, 175 k-points, 1,400-point k-mesh for the density of states): 18 s on 16 vCPUs (Intel Xeon).", "r²SCAN+SOC single point with density of states (10 atoms, 175 k-points, 1,400-point k-mesh for the density of states): 30 s on 16 vCPUs (Intel Xeon).", "Together these used 27 vCPU-minutes."]}}